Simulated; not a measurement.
{"material": "amorphous Hf₄₇Zr₃₁Ti₂₂ oxide", "family": "amorphous high-κ oxides", "design": {"base": "Hf", "second": "Ti", "second_percent": 22, "third": "Zr", "third_percent": 31, "fourth": null, "fourth_percent": 0, "nitrogen": 0}, "nominal_atomic_percent": {"Hf": 15.67, "O": 66.67, "Ti": 7.33, "Zr": 10.33}, "method": "One cell of this glass, which learned potentials quenched from the melt and DFT then relaxed. One cell's values scatter about the glass's. Springs kept the hot anions from pairing. So fast a quench leaves more disorder than a real glass has, and the composition may really crystallise or unmix. VASP then calculated the cells in r²SCAN+rVV10 at one k-point, without spin. A cell counts as relaxed if no force is over 0.15 eV/Å. A learned potential proposes how the ions follow a strain or a field, and directions in which it slides are pinned. That can leave one cell's modulus a fifth too high. The moduli are Voigt's averages, an upper bound. Neighbours are counted within 1.32 times the cation's usual distance to its three nearest anions, and their means are over the cations. The mean bond length averages each kind of bond's median. The formation energy is from the elements' crystals and molecules, whose runs had their own cutoff and k-meshes, with no correction. The electrons' responses are plain r²SCAN's. The spectrum is of independent electrons on a finer mesh, with the empty bands raised by HSE06's shift. Tauc's line is fitted where α is 30,000 to 200,000 per cm, and no gap is given where it ends well below the cells' lowest transitions. The index is at 633 nm, from ε∞ in a finite field, with that spectrum's dispersion.", "check_against_measurements": {"summary": "Against measurements on dense films and bulk glasses of oxides and oxynitrides, this method's mean error, and its root-mean-square error in a change, were: density 1% low and 5% (45 cases); Young's modulus 18% low and 21% (29 cases); index 1% high and 3% (34 cases); dielectric constant κ 3% low and 37% (76 cases); Tauc gap 13% low and 23% (31 cases, and 1 with no value). Over amorphous materials of all sorts, they were 1% high and 2% for 50 bond lengths, and 1% high and 13% for 53 coordination numbers. No formation energy or thermal conductivity was compared.", "properties": {"density": {"bar": "met", "least_change_taken_as_resolved": "12%"}, "Young's modulus": {"bar": "missed, with an error in a change of 21% (23% among films), against a bar of 11% and 64% for predicting no change", "least_change_taken_as_resolved": "26%"}, "refractive index": {"bar": "missed, with an error in a change of 4.1% among films, against a bar of 3.5% and 19% for predicting no change", "least_change_taken_as_resolved": "7%"}, "dielectric constant κ": {"bar": "missed, with an error in a change of 37% (45% among films), against a bar of 15% and 90% for predicting no change", "least_change_taken_as_resolved": "57%"}, "Tauc gap": {"bar": "missed, with an error in a change of 23%, against a bar of 9% and 39% for predicting no change", "least_change_taken_as_resolved": "26%"}, "mean bond length": {"bar": "missed, with an error in a change of 2.7% among films, against a bar of 2% and 22% for predicting no change", "least_change_taken_as_resolved": "4%"}, "mean coordination number": {"bar": "missed, with an error in a change of 13% (15% among films), against a bar of 10% and 69% for predicting no change", "least_change_taken_as_resolved": "17%"}}}, "known_limit": "In the comparison with measurements, five of nine films with much La or Zr had a calculated κ of 1.6 to 1.8 times the measured one, though two of LaLuO₃ had a third too little. So a rise in κ that comes from adding either may not be real.", "atoms_in_the_cell": {"Hf": 15, "O": 66, "Ti": 8, "Zr": 10}, "density_g_per_cm3": 6.906, "youngs_modulus_gpa": 133.333, "mean_coordination": 6.182, "mean_bond_length_angstrom": 2.073, "formation_energy_ev_per_atom": -3.61, "bulk_modulus_gpa": 121.249, "shear_modulus_gpa": 50.631, "failures": [], "structure_from_the_learned_potential": {"cubic_cell_side_angstrom": 10.668, "positions_angstrom": {"Hf": [[1.788, 8.672, 5.138], [4.502, 3.441, 5.851], [1.75, 0.98, 7.533], [10.249, 6.565, 2.866], [8.549, 5.497, 0.169], [5.75, 2.035, 3.175], [3.349, 4.869, 9.195], [7.163, 10.041, 9.165], [1.456, 4.352, 6.039], [10.568, 0.213, 1.244], [2.585, 5.47, 2.995], [7.246, 5.022, 4.383], [10.409, 3.37, 3.113], [0.517, 6.369, 8.147], [3.22, 9.935, 1.713]], "O": [[3.068, 8.48, 6.703], [10.219, 4.857, 6.72], [5.117, 8.616, 5.292], [2.072, 4.159, 0.011], [1.38, 6.653, 1.736], [4.182, 5.789, 1.955], [6.299, 0.415, 4.681], [0.589, 5.2, 3.968], [1.559, 4.472, 8.137], [3.234, 8.424, 0.216], [7.253, 3.926, 0.366], [8.46, 9.232, 5.338], [5.191, 9.167, 9.113], [0.808, 10.289, 8.652], [0.109, 7.842, 9.618], [5.51, 5.365, 5.306], [2.201, 6.608, 9.375], [0.052, 7.889, 4.396], [6.953, 6.735, 0.867], [7.489, 1.358, 2.54], [5.216, 2.18, 7.256], [1.97, 0.917, 2.194], [6.564, 1.34, 9.566], [9.148, 9.965, 10.591], [7.873, 6.429, 6.311], [6.254, 10.433, 7.246], [3.708, 0.628, 0.227], [2.64, 9.86, 3.785], [7.809, 8.006, 8.81], [10.183, 5.231, 9.612], [7.67, 2.84, 7.381], [2.475, 2.11, 9.149], [2.87, 7.18, 4.199], [8.558, 1.255, 5.585], [2.569, 2.571, 6.348], [10.252, 7.993, 7.119], [0.121, 2.269, 7.686], [6.331, 2.916, 5.035], [1.798, 3.431, 2.614], [3.606, 0.11, 7.726], [3.11, 4.7, 4.822], [0.509, 2.739, 4.97], [1.355, 0.052, 5.728], [7.464, 5.159, 8.909], [6.579, 9.375, 0.376], [0.521, 1.963, 0.358], [4.786, 0.273, 2.666], [8.459, 6.623, 3.841], [9.588, 4.733, 1.841], [1.202, 9.396, 1.049], [4.696, 8.497, 2.237], [9.055, 2.826, 9.667], [3.94, 2.066, 4.359], [4.824, 5.984, 10.087], [6.413, 4.214, 2.811], [10.137, 1.36, 2.954], [9.472, 7.16, 1.077], [9.531, 9.626, 2.525], [3.974, 4.868, 7.28], [4.453, 2.897, 1.77], [4.68, 3.375, 9.887], [5.322, 7.261, 7.448], [1.788, 6.376, 6.456], [8.768, 10.46, 8.048], [8.859, 3.808, 4.478], [7.141, 9.174, 3.083]], "Ti": [[5.451, 9.46, 3.703], [4.724, 9.213, 7.282], [7.405, 3.078, 9.289], [7.034, 6.648, 7.903], [1.528, 7.68, 0.157], [9.12, 7.705, 5.535], [10.014, 9.323, 8.612], [6.748, 1.339, 6.29]], "Zr": [[4.488, 1.36, 9.116], [8.135, 8.652, 1.362], [2.095, 1.343, 4.251], [5.413, 4.533, 0.986], [5.175, 7.824, 0.28], [3.948, 6.593, 5.941], [0.401, 3.32, 9.483], [8.393, 0.153, 3.834], [2.637, 2.388, 0.848], [9.383, 2.987, 6.351]]}}, "structure_relaxed_by_dft": {"cubic_cell_side_angstrom": 10.654, "positions_angstrom": {"Hf": [[1.781, 8.661, 5.124], [4.495, 3.435, 5.835], [1.745, 0.984, 7.506], [10.236, 6.557, 2.863], [8.545, 5.494, 0.174], [5.748, 2.035, 3.16], [3.34, 4.859, 9.181], [7.148, 10.022, 9.161], [1.461, 4.352, 6.028], [10.57, 0.213, 1.26], [2.584, 5.461, 2.981], [7.233, 5.019, 4.385], [10.391, 3.368, 3.117], [0.505, 6.356, 8.132], [3.218, 9.918, 1.701]], "O": [[3.058, 8.474, 6.683], [10.199, 4.873, 6.717], [5.115, 8.647, 5.308], [2.061, 4.157, 0.013], [1.378, 6.642, 1.741], [4.164, 5.806, 1.911], [6.286, 0.431, 4.672], [0.592, 5.187, 3.958], [1.552, 4.464, 8.124], [3.23, 8.404, 0.21], [7.25, 3.914, 0.357], [8.441, 9.213, 5.335], [5.179, 9.174, 9.097], [0.827, 10.288, 8.664], [0.102, 7.831, 9.607], [5.49, 5.367, 5.29], [2.189, 6.589, 9.366], [0.049, 7.866, 4.395], [6.94, 6.712, 0.87], [7.498, 1.357, 2.531], [5.204, 2.183, 7.245], [1.97, 0.904, 2.175], [6.546, 1.33, 9.559], [9.148, 9.944, 10.586], [7.847, 6.414, 6.305], [6.254, 10.43, 7.244], [3.698, 0.623, 0.222], [2.647, 9.857, 3.778], [7.78, 7.974, 8.806], [10.174, 5.22, 9.608], [7.651, 2.85, 7.375], [2.46, 2.103, 9.129], [2.869, 7.171, 4.185], [8.537, 1.258, 5.593], [2.561, 2.563, 6.321], [10.239, 7.994, 7.11], [0.121, 2.266, 7.67], [6.332, 2.933, 5.022], [1.801, 3.409, 2.623], [3.602, 0.118, 7.682], [3.105, 4.695, 4.806], [0.498, 2.748, 4.977], [1.336, 0.041, 5.718], [7.478, 5.143, 8.901], [6.567, 9.356, 0.38], [0.512, 1.968, 0.38], [4.798, 0.271, 2.64], [8.446, 6.615, 3.834], [9.568, 4.724, 1.838], [1.204, 9.372, 1.052], [4.69, 8.485, 2.235], [9.054, 2.787, 9.645], [3.947, 2.052, 4.346], [4.841, 5.968, 10.033], [6.416, 4.227, 2.796], [10.161, 1.343, 2.994], [9.465, 7.149, 1.075], [9.527, 9.611, 2.528], [3.945, 4.854, 7.263], [4.448, 2.906, 1.781], [4.638, 3.355, 9.895], [5.303, 7.256, 7.439], [1.779, 6.38, 6.446], [8.764, 10.445, 8.053], [8.846, 3.806, 4.474], [7.132, 9.167, 3.082]], "Ti": [[5.442, 9.453, 3.687], [4.717, 9.205, 7.25], [7.404, 3.053, 9.283], [7.002, 6.621, 7.905], [1.524, 7.663, 0.155], [9.103, 7.684, 5.537], [10.019, 9.322, 8.61], [6.735, 1.345, 6.278]], "Zr": [[4.476, 1.342, 9.1], [8.132, 8.644, 1.361], [2.086, 1.345, 4.237], [5.415, 4.535, 0.981], [5.168, 7.798, 0.269], [3.929, 6.58, 5.939], [0.405, 3.31, 9.477], [8.388, 0.156, 3.84], [2.641, 2.386, 0.851], [9.375, 2.993, 6.351]]}}, "run_times": ["melt and quench on the learned potential PET-MAD-S 1.6 (with VASP's single points, to correct its pressure), 6 runs (99 to 102 atoms): 7,498 to 9,341 s each on 4 vCPUs (AMD EPYC).", "r²SCAN+rVV10 relaxation in VASP, 6 runs (99 to 102 atoms): 521 to 7,362 s each on 16 vCPUs (AMD EPYC, Intel Xeon).", "r²SCAN response to a field in VASP, 4 runs (99 to 102 atoms): 1,019 to 2,091 s each on 16 vCPUs (AMD EPYC, Intel Xeon).", "r²SCAN+rVV10 force constants in VASP, 4 runs (99 to 102 atoms): 633 to 1,282 s each on 16 vCPUs (AMD EPYC, Intel Xeon).", "r²SCAN+rVV10 elastic constants in VASP, 6 runs (99 to 102 atoms): 1,131 to 3,731 s each on 16 vCPUs (AMD EPYC, Intel Xeon).", "HSE06 levels in VASP, 4 runs (99 to 102 atoms): 181 to 381 s each on 16 vCPUs (AMD EPYC, Intel Xeon).", "r²SCAN optical spectrum in VASP, 4 runs (99 to 102 atoms): 886 to 1,163 s each on 16 vCPUs (AMD EPYC, Intel Xeon)."]}